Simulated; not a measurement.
{"formula": "Ca2ZnAsP", "space_group": "Cmc2_1", "property": "effective masses", "method": {"name": "r²SCAN without spin–orbit coupling or phonons, as the bare bands' conductivity masses, averaged over each edge's carriers at 300 K", "program": "The DFT code and BoltzTraP2 26.3.1", "known_error": "In our tests against HSE06 with spin–orbit coupling, r²SCAN's mean masses were 8% off for the electrons of 12 semiconductors and 13% off for the holes of nine, which were mostly too light."}, "notes": ["A carrier's mass is the harmonic mean over directions.", "The distance to the next band is the least at one k-point, among the states within 0.1 eV of the edge.", "Coordinates of k are in the reciprocal axes of the conventional cell.", "The remaining notes are on the crystal's structure and ground state.", "The gap in r²SCAN is typically 20 to 30% too narrow, by our tests."], "structure": {"cell": {"a": 4.108, "b": 15.558, "c": 7.16}, "sites": [["Ca", "4a", 0, 0.0335, 0], ["Ca", "4a", 0, 0.2079, 0.3452], ["Zn", "4a", 0, 0.4044, 0.1561], ["As", "4a", 0, 0.4347, 0.7932], ["P", "4a", 0, 0.169, 0.7381]], "relaxed_in": "r²SCAN", "starting_structure": "a calculated one from the Open Quantum Materials Database"}, "values": {"electron_mass_mₑ": 0.36, "electron_masses_by_direction_mₑ": {"along a": 0.15, "along c": 0.96, "along b": 1.3}, "electron_density_of_states_mass_mₑ": 0.55, "effective_density_of_conduction_states_at_300_K_per_cm3": 1e+19, "conduction_bottom_at": "zone-boundary point k = (0, 1, 0)", "distance_to_the_next_conduction_band_eV": 0.79, "hole_mass_mₑ": 0.51, "hole_masses_by_direction_mₑ": {"along a": 0.23, "along b": 1.1, "along c": 1.4}, "hole_density_of_states_mass_mₑ": 0.66, "effective_density_of_valence_states_at_300_K_per_cm3": 1.4e+19, "valence_top_at": "Γ", "distance_to_the_next_valence_band_eV": 0.07}, "ground_state": {"method": "r²SCAN", "program": "dft", "energy_above_hull_meV_per_atom": 0, "magnetic_order": "none"}, "run_times": {"this_property": ["r²SCAN single point with band energies (10 atoms, 48 k-points, bands at 56 k-points): 21 s on 4 vCPUs (AMD EPYC).", "r²SCAN single point with band energies, 5 runs (10 atoms, 48 k-points): from 14 s (bands at 138 k-points) to 17 s (bands at 320 k-points) on 16 vCPUs (AMD EPYC), summing to 75 s.", "BoltzTraP2, band interpolation and Boltzmann transport (10 atoms, 5 bands, 656 irreducible k-points): 18 s on 4 vCPUs (Intel Xeon).", "Together these used 23 vCPU-minutes."]}}